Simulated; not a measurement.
{"formula": "Pb(OH)I", "space_group": "Pnma", "property": "electronic permittivity and Born charges", "method": {"name": "HSE06 perturbation theory, with the ions held, on the structure from r²SCAN", "program": "dft", "known_error": "In our tests of HSE06 on 19 crystals without moments, the electronic permittivity was typically 2% from the measured one, and at worst 35% too low, but no tested crystal was molecular or hydrogen-bonded."}, "notes": ["The indices and the reflectance, at normal incidence, hold well below the gap and above the vibrations, and the polarisability is by Clausius and Mossotti's relation. A single permittivity is a mean over directions, and the single index and the reflectance follow from the mean electronic permittivity. The principal indices are listed lowest first, and the birefringence is their spread.", "Tensors have x along a and y in the plane of a and b, and a Born tensor is that of the atom at its site's listed position, with a row for each direction of the field.", "The structure's stability wasn't tested in HSE06.", "The values leave out spin–orbit coupling.", "The remaining notes are on the crystal's structure and ground state.", "The gap in r²SCAN is typically 20 to 30% too narrow, by our tests.", "With spin–orbit coupling a gap in r²SCAN is usually too narrow, so it needn't be nearer the real one than the gap without."], "caution": "Some of these results are doubtful; see the notes after them.", "structure": {"cell": {"a": 7.915, "b": 4.233, "c": 10.557}, "sites": [["Pb", "4c", 0.1803, 0.25, 0.0794], ["O", "4c", 0.3858, 0.25, 0.4656], ["H", "4c", 0.3146, 0.25, 0.3911], ["I", "4c", 0.4483, 0.25, 0.8189]], "relaxed_in": "r²SCAN", "starting_structure": "a measured one from the Crystallography Open Database"}, "values": {"electronic_permittivity": 5.2, "refractive_index": 2.28, "principal_refractive_indices": [2.227, 2.285, 2.325], "birefringence": 0.099, "reflectance_below_the_gap": 0.152, "electronic_polarisability_Å3_per_formula_unit": 12.3, "electronic_permittivity_tensor": [[4.96, 0, 0], [0, 5.22, 0], [0, 0, 5.41]], "born_charges_e": [{"site": "Pb", "mean": 3.58, "tensor": [[3.42, 0, 0.08], [0, 3.94, 0], [0, 0, 3.37]]}, {"site": "O", "mean": -2.2, "tensor": [[-2.29, 0, 0.5], [0, -2.77, 0], [0.62, 0, -1.56]]}, {"site": "H", "mean": 0.4, "tensor": [[0.44, 0, 0.11], [0, 0.49, 0], [0.1, 0, 0.28]]}, {"site": "I", "mean": -1.78, "tensor": [[-1.58, 0, -0.08], [0, -1.65, 0], [-0.11, 0, -2.1]]}]}, "ground_state": {"method": "r²SCAN", "program": "dft", "energy_above_hull_meV_per_atom": 0, "magnetic_order": "none"}, "notes_on_the_results": {"notes": ["Those differ slightly, which adds to the error of any difference between the runs, and can by itself fail a check.", "The field's first k-mesh was too coarse, so HSE06's response is from a finer one."]}, "run_times": {"this_property": ["HSE06 single point (16 atoms, 8 k-points): 15 s on 16 vCPUs (AMD EPYC).", "HSE06 DFPT permittivity and Born charges with their ground state (16 atoms, 8 k-points): 6.8 min on 16 vCPUs (AMD EPYC).", "r²SCAN DFPT permittivity and Born charges with their ground state (16 atoms, 8 k-points): 2.7 min on 4 vCPUs (Intel Xeon).", "r²SCAN DFPT permittivity and Born charges with their ground state (16 atoms, 36 k-points, further k-points of its own for the field's response): 22 s on 16 vCPUs (AMD EPYC).", "HSE06 DFPT permittivity and Born charges with their ground state (16 atoms, 32 k-points, further k-points of its own for the field's response): 2.9 min on 32 vCPUs (AMD EPYC).", "Together these used 3.7 vCPU-hours."]}}